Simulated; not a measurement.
{"formula": "Ag3Cr2TiSe6", "space_group": "C2/m", "property": "a calculation that gave no result", "of": {"calculation": "harmonic phonons", "settings": {"functional": "r2SCAN", "listed": true}}, "method": {"name": "harmonic phonons, for the crystal as relaxed in r²SCAN", "program": "dft"}, "notes": ["The remaining notes are on the crystal's structure and ground state.", "r²SCAN can give a metal moments that are too large, or that the real one lacks, and can choose the wrong order."], "caution": "Some of these results are doubtful; see the notes after them.", "structure": {"cell": {"a": 6.413, "b": 11.094, "c": 7.984, "beta": 104.39}, "sites": [["Ag", "2a", 0, 0, 0], ["Ag", "4g", 0, 0.2965, 0], ["Cr", "4h", 0, 0.1671, 0.5], ["Ti", "2d", 0, 0.5, 0.5], ["Se", "4i", 0.1048, 0, 0.3203], ["Se", "8j", 0.114, 0.329, 0.3189]], "relaxed_in": "r²SCAN", "starting_structure": "a calculated one from the Alexandria database"}, "ground_state": {"method": "r²SCAN", "program": "dft", "energy_above_hull_meV_per_atom": 67, "magnetic_order": "ferrimagnetic", "kind_of_order_is_decided_in_this_method": false}, "notes_on_the_results": {"notes": ["Those differ slightly, which adds to the error of any difference between the runs, and can by itself fail a check.", "It was stopped before it finished.", "The remaining notes are on the crystal's structure and ground state.", "The magnetic order is undecided, since the lowest states are too close to rank with confidence.", "The gap depends on the order: in r²SCAN and on the same k-points, another state, with opposed spins and no net moment, has a gap of 0.41 eV.", "The ground state's bands, in r²SCAN, touch or overlap only slightly, and that functional can close a real gap."]}, "run_times": {"this_calculation": ["r²SCAN single point, 209 runs (spin-polarised): from 59 s (12 atoms, 360 k-points) to 26 min (48 atoms, 60 k-points) on 16 vCPUs, summing to 35 h.", "r²SCAN single point, 55 runs (spin-polarised): from 5.9 min to 30 min (both of those: 36 atoms, 189 k-points) on 32 vCPUs, summing to 14 h.", "r²SCAN single point, 41 runs (24 atoms, 320 k-points, spin-polarised): 41 min to 1.9 h each on 16 vCPUs (Intel Xeon), summing to 58 h.", "phonopy, phonon spectrum and thermal properties from given force constants (12 atoms): 2 s on 4 vCPUs (AMD EPYC).", "Together these used 1947 vCPU-hours."]}}